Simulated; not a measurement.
{"formula": "K2Pu(BO3)2", "space_group": "R-3m", "property": "refractive index and optical absorption", "method": {"name": "r²SCAN by independent particles, moved to HSE06's gap, without excitons, local fields, phonons or spin–orbit coupling", "program": "dft", "known_error": "We have no test on magnets, and in our tests on 54 other crystals with direct gaps over 1.2 eV, it missed the refractive index measured below the gap by 3% on average."}, "notes": ["Spin–orbit coupling, which is left out, splits a partly filled f shell, and may change the gap and this spectrum markedly.", "The onsets share the error of HSE06's gap. We have no test on such magnets, and in our tests on four magnetic dioxides of actinides HSE06 missed the measured gap by 0.3 eV on average.", "Coordinates of k are in the reciprocal axes of the conventional cell.", "The remaining notes are on the crystal's structure and ground state.", "A partly filled 5f shell has several states in r²SCAN, and a calculation can end in one that is up to 0.1 eV per atom above the lowest, with another gap and another ranking of the magnetic orders.", "r²SCAN puts the filled 5f levels of plutonium too high and the empty ones too low, so the real gap may be much wider than r²SCAN's, as it was by 1.5 to 2 eV in our tests of three dioxides.", "With spin–orbit coupling a gap in r²SCAN is usually too narrow, so it needn't be nearer the real one than the gap without.", "r²SCAN can choose the wrong magnetic order, or give one to a crystal that really has none."], "caution": "Some of these results are doubtful; see the notes after them.", "values": {"refractive_index_at_long_wavelengths": 1.74, "electronic_permittivity": 3.03, "refractive_index_at_589_nm": 1.77, "refractive_index_at_589_nm_by_polarisation": {"across c": 1.82, "along c": 1.68}, "birefringence_at_long_wavelengths": 0.119, "birefringence_at_589_nm": 0.141, "abbe_number": 27, "onset_of_direct_absorption_at_1_per_μm_eV": 3.29, "onset_above_band_gap_eV": 0.52, "onset_of_direct_absorption_at_10_per_μm_eV": 5.42, "direct_absorption_at_589_nm_per_μm": 0, "efficiency_of_an_ideal_solar_cell_0.5_μm_thick_by_direct_absorption_percent": 2.1}, "structure": {"cell": {"a": 5.464, "c": 17.869}, "sites": [["K", "6c", 0, 0, 0.2094], ["Pu", "3a", 0, 0, 0], ["B", "6c", 0, 0, 0.4082], ["O", "18h", 0.1456, 0.8544, 0.5914]], "relaxed_in": "r²SCAN", "starting_structure": "a calculated one from the Alexandria database"}, "ground_state": {"method": "r²SCAN", "program": "dft", "energy_above_hull_meV_per_atom": 34, "magnetic_order": "ferromagnetic", "kind_of_order_is_decided_in_this_method": false}, "notes_on_the_results": {"notes": ["Every transition is moved up by 1.73 eV, which makes the least direct gap 2.77 eV, as in HSE06. That is also its band gap.", "The transition across r²SCAN's least direct gap, at the zone-boundary point k = (0, 0, 1.5), is forbidden or nearly so: its Kane energy 2|p|²/m is under 0.01 eV. No transition at that point up to 3.0 eV higher has a mean Kane energy of 1 eV.", "Direct absorption that is under 1 per μm, but can still matter in a thick piece, begins at the least direct gap of 2.77 eV.", "Some polarisation reaches 1 per μm at 3.27 eV, and at 4.44 eV all of them do, a spread of 1.17 eV. By axis, it is first reached at 3.28 eV across c and 3.86 eV along c. In between, the strongest absorption falls back to 1.2 per μm, at 4.10 eV.", "Up to 10 eV, the mean ε₂, smoothed by 0.1 eV, has peaks of 0.45 at 3.8 eV, 0.58 at 5.1 eV, 1.6 at 6.1 eV and 1.6 at 7.5 eV.", "Sunlight (AM1.5G) offers 3.3 mA/cm² above the band gap of 2.77 eV, of which a film 500 nm thick on a mirror, with no reflection at its front, absorbs 0.9. With only the radiative loss of a perfect absorber with that gap, a film's efficiency would be 2.1%. That is as uncertain as the absorption near the edge.", "The shift exceeds the gap that it corrects, so the strength of the absorption near the edge is uncertain. Where that absorption is strong, the index is uncertain too, even at long wavelengths. In a magnet one shift for all transitions is crude, and those within an ion's own shell, which colour many such crystals, are missing. Its magnetic order, with its orbitals, has less symmetry than the given structure, and so adds to any difference between polarisations. Domains, or warmth, would average that part out. Local fields, which are strong in a molecule or a molecular ion, would lower the index most along its bonds, and can halve the birefringence. With Pu, spin–orbit coupling could lower the edge by anything from almost nothing to about 1.2 eV, and no value from this spectrum is corrected for that. If p, d or f levels of Pu form a band edge, spin–orbit coupling mixes them, which can brighten a weak or forbidden transition, though not one that parity forbids, and can shrink the spread between polarisations. r²SCAN misplaces the f levels of Pu, so the transitions from or to them are unreliable.", "The order of its spins splits polarisations that the given structure makes alike, so the spread of the onsets is unsure, and the birefringence may owe something to that order.", "The remaining notes are on the crystal's structure and ground state.", "The ground state's moments on plutonium are the spins alone, without the orbital moments that spin–orbit coupling brings. The real moments on plutonium, and their order, may be quite different, or they may vanish.", "The magnetic order is undecided, since an order that lay near or below parallel spins in rougher runs has no final run on this structure.", "A distortion to a lower symmetry strains the crystal by up to 0.5% and shifts atoms by up to 0.03 Å, which is averaged out in the structure that is given."]}, "run_times": {"this_property": ["HSE06 single point with band energies, 2 runs (11 atoms, 48 k-points, bands at 4 k-points, spin-polarised): 88 s to 3.6 min each on 16 vCPUs.", "PBEsol+U single point, 2 runs (11 atoms, 18 k-points, spin-polarised): 7 to 10 s each on 4 vCPUs (Intel Xeon).", "PBEsol+U search for the lowest filling of the orbitals (11 atoms, 18 k-points, spin-polarised, light settings): 74 s on 4 vCPUs (Intel Xeon).", "r²SCAN single point with independent-particle optics, 2 runs (11 atoms, 245 k-points, spin-polarised): 38 s (1 k-point for the optics, 27 empty bands) and 58 s (46 empty bands, k·p interpolation between the k-points) on 16 vCPUs.", "Together these used 1.9 vCPU-hours."]}}